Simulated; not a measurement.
{"formula": "Pd14PtAl", "space_group": "Amm2", "property": "relaxed structure and formation energy", "method": {"name": "r²SCAN", "program": "dft", "known_error": "On alloys and other crystals with few anions or none in our tests, it missed measured formation enthalpies by 0.05 eV per atom and volumes by 1.5% on average. Its competing phases and elements may have used any of our builds. Put on one zero, their energies agreed within 0.13 meV per atom in nine of ten, but about one magnetic run in fifty ended in another state."}, "notes": ["A learned potential took the relaxation's first steps, and DFT finished it. No distortion of lower symmetry was looked for, except any that an order of spins or orbitals brings, so the crystal may be unstable against one.", "The values with spin–orbit coupling rest on a further run, with no atom moved and the spins started along c. All the others leave it out.", "The hull is built from a list of measured and predicted phases of these elements, in the same method. Most of those were relaxed by a learned potential and then loosely by DFT, which in a few left the potential's cell as it was.", "In our tests the cohesive energies of 22 transition metals missed by 0.4 eV per atom on average, and a compound carries its elements' errors in proportion.", "The states at the Fermi level are averaged over about 0.1 eV.", "A label such as Pd1 counts that element's sites, in the structure's order.", "The formation energy is relative to fcc Pd (ferromagnetic in r²SCAN, unlike the real metal; the moments lower that metal by about 10 meV per Pd atom), fcc Pt and fcc Al.", "Our list of phases has no other structure of this formula, so none was compared."], "caution": "Some of these results are doubtful; see the notes after them.", "structure": {"cell": {"a": 9.042, "b": 5.513, "c": 9.549}, "sites": [["Pd", "2a", 0, 0, 0], ["Pd", "2a", 0, 0, 0.5002], ["Pd", "4c", 0.2486, 0, 0.1677], ["Pd", "4c", 0.2537, 0, 0.6693], ["Pd", "4d", 0, 0.2493, 0.7507], ["Pd", "4e", 0.5, 0.2485, 0.0859], ["Pd", "8f", 0.2552, 0.2473, 0.9166], ["Pt", "2b", 0.5, 0, 0.3334], ["Al", "2b", 0.5, 0, 0.8333]], "relaxed_in": "r²SCAN", "before_relaxation": {"source": "a calculated one from the Alexandria database", "space_group": "Amm2", "cell": {"a": 9.133, "b": 5.573, "c": 9.619}, "sites": [["Pd", "2a", 0, 0, 0], ["Pd", "2a", 0, 0, 0.5], ["Pd", "4c", 0.2488, 0, 0.1686], ["Pd", "4c", 0.2535, 0, 0.6698], ["Pd", "4d", 0, 0.2493, 0.7506], ["Pd", "4e", 0.5, 0.2488, 0.0876], ["Pd", "8f", 0.2554, 0.2473, 0.9173], ["Pt", "2b", 0.5, 0, 0.3352], ["Al", "2b", 0.5, 0, 0.8348]]}}, "values": {"formation_energy_eV_per_atom": -0.157, "energy_above_hull_meV_per_atom": 24, "cohesive_energy_eV_per_atom": 4.32, "band_gap_eV": 0.0, "states_at_fermi_level_per_eV_per_atom": 1.28, "unenhanced_sommerfeld_coefficient_mJ_per_K2_per_mol_of_atoms": 3.03, "density_g_per_cm3": 11.95, "volume_Å3_per_atom": 14.87, "magnetic_order": "ferromagnetic", "kind_of_order_is_decided_in_this_method": true, "net_moment_μB_per_formula_unit": 4.08, "formation_energy_with_spin_orbit_eV_per_atom": -0.157, "band_gap_with_spin_orbit_eV": 0.0, "states_at_fermi_level_with_spin_orbit_per_eV_per_atom": 1.33, "dimensions_of_bonding": 3, "is_polar": true, "nearest_neighbours_Å": {"Pd–Al": 2.72, "Pd–Pd": 2.73, "Pd–Pt": 2.73}, "neighbours": {"Pd1, Pd2 and Pd5": "12 Pd at 2.75 to 2.81 Å [anticuboctahedron]", "Pd3": "11 Pd (2 at 2.75, 7 at 2.76 and 2 at 2.77 Å) and 1 Pt at 2.77 Å [cuboctahedron]", "Pd4": "1 Al at 2.72 Å and 11 Pd at 2.73 to 2.81 Å [cuboctahedron]", "Pd6": "2 Pt at 2.73 and 2.78 Å, 2 Al at 2.74 and 2.77 Å and 8 Pd (5 at 2.74 and 3 at 2.77 Å) [anticuboctahedron]", "Pd7": "1 Al at 2.72 Å, 10 Pd at 2.73 to 2.81 Å and 1 Pt at 2.73 Å [cuboctahedron]", "Pt": "10 Pd (6 at 2.73, 2 at 2.77 and 2 at 2.78 Å) and 2 Al at 2.76 Å [anticuboctahedron]", "Al": "10 Pd (6 at 2.72, 2 at 2.74 and 2 at 2.77 Å) and 2 Pt at 2.76 Å [anticuboctahedron]"}, "lowest_mixture_of_other_formulas": [{"formula": "Pd7Pt", "space_group": "Fm-3m", "share_of_atoms": 0.5, "formation_energy_eV_per_atom": -0.015, "structure_is_from": "Alexandria"}, {"formula": "Pd5Al", "space_group": "Pnma", "share_of_atoms": 0.375, "formation_energy_eV_per_atom": -0.463, "structure_is_from": "the Materials Project"}, {"formula": "Pd", "share_of_atoms": 0.125}], "energy_above_that_mixture_meV_per_atom": 24}, "notes_on_the_results": {"notes": ["The relaxed crystal is itself among the listed phases, one from Alexandria.", "DFT often gives a metal weak moments that the real one lacks, so this one's may not be real."]}, "run_times": {"relaxation_and_ground_state": ["The learned potential PET-MAD, first guess at the structure, which DFT may not use (16 atoms): 12 s on 4 vCPUs (AMD EPYC).", "r²SCAN single point, 2 runs (16 atoms): 48 s (48 k-points, spin-polarised) and 61 s (180 k-points, light settings) on 4 vCPUs.", "r²SCAN single point, 11 runs (16 atoms): from 11 s (180 k-points, spin-polarised, light settings) to 70 s (1,008 k-points, spin-polarised) on 16 vCPUs, summing to 4.8 min.", "r²SCAN relaxation, 2 runs (16 atoms, 4 steps): 20 s (180 k-points, spin-polarised) and 44 s (1,008 k-points) on 16 vCPUs (AMD EPYC).", "r²SCAN single point with band energies (16 atoms, 1,008 k-points, bands at 188 k-points, spin-polarised): 3.1 min on 16 vCPUs (Intel Xeon).", "r²SCAN single point with density of states (16 atoms, 108 k-points, 864-point k-mesh for the density of states, spin-polarised): 76 s on 16 vCPUs (Intel Xeon).", "r²SCAN+SOC single point with density of states (16 atoms, 108 k-points, 864-point k-mesh for the density of states): 3.6 min on 16 vCPUs (Intel Xeon).", "Together these used 3.8 vCPU-hours."]}}